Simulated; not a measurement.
{"formula": "Na2BaTi2Si4O14", "space_group": "Ima2", "property": "lattice thermal conductivity", "of": {"temperature_K": 300}, "method": {"name": "harmonic phonons by finite displacements in r²SCAN", "program": "Our DFT code for the forces and phonopy 4.13 for the interpolation, with our own scripts for the force constants and sums", "known_error": "In our tests of r²SCAN, 11 of 136 crystals with a measured structure had an imaginary mode, and in 7 crystals whose lowest mode was at 20i to 73i cm⁻¹, VASP's lay within 9 cm⁻¹ of it."}, "notes": ["Wavevectors q are in the reciprocal axes of the conventional cell. After ≡ comes the shortest equivalent one.", "The remaining notes are on the crystal's structure and ground state.", "In a wide-gap oxide of Ti, V, Nb, Ta, Mo or W, the gap in r²SCAN is typically 0 to 15% below the measured edge of absorption, by our tests."], "caution": "Some of these results are doubtful; see the notes after them.", "values": {"conductivity_W_per_m_K": null}, "structure": {"cell": {"a": 10.413, "b": 13.918, "c": 8.1}, "sites": [["Na", "4a", 0, 0, 0], ["Na", "4b", 0.25, 0.1509, 0.0064], ["Ba", "4b", 0.25, 0.7489, 0.5015], ["Ti", "4b", 0.25, 0.5316, 0.7725], ["Ti", "4b", 0.25, 0.5333, 0.2747], ["Si", "8c", 0.0297, 0.1445, 0.2962], ["Si", "8c", 0.0298, 0.1452, 0.6925], ["O", "4b", 0.25, 0.5343, 0.9838], ["O", "4b", 0.25, 0.5474, 0.4856], ["O", "8c", 0.0367, 0.1409, 0.4943], ["O", "8c", 0.0892, 0.2492, 0.2422], ["O", "8c", 0.1173, 0.0659, 0.7809], ["O", "8c", 0.1192, 0.0647, 0.2121], ["O", "8c", 0.1188, 0.6387, 0.7383], ["O", "8c", 0.1191, 0.6405, 0.2478]], "relaxed_in": "r²SCAN", "starting_structure": "a calculated one from the Materials Project"}, "ground_state": {"method": "r²SCAN", "program": "our DFT code", "energy_above_hull_meV_per_atom": 15, "magnetic_order": "none"}, "notes_on_the_results": {"notes": ["No conductivity was calculated, since the Boltzmann equation needs every phonon to be real.", "There are imaginary modes at 4 of the 5 wavevectors that were calculated. The lowest calculated mode is 81i cm⁻¹ at the zone-boundary point q = (0, 0, 1) ≡ (0, 1, 0). It has 93% of its kinetic energy on O. O moves furthest. So the crystal would distort at 0 K, unless zero-point motion prevents it. Heat can make such a structure stable, which harmonic phonons can't show."]}, "run_times": {"this_property": ["Our DFT code, r²SCAN single point, 329 runs: from 21 s (46 atoms, 32 k-points) to 2.4 min (92 atoms, 16 k-points) on 16 vCPUs (Intel Xeon), summing to 5.1 h.", "Our DFT code, r²SCAN DFPT permittivity and Born charges with their ground state (46 atoms, 3×3×3 k-mesh, further k-points of its own for the field's response): 54 s on 16 vCPUs (Intel Xeon).", "phonopy, phonon spectrum and thermal properties from given force constants (46 atoms): 54 s on 4 vCPUs (Intel Xeon).", "phonopy, phonon density of states from given force constants (46 atoms): 14 s on 4 vCPUs (Intel Xeon).", "Together these used 81 vCPU-hours."]}}